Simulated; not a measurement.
{"material": "amorphous Be₀.₉Ta₀.₁O₁.₁₅ on 4H-SiC", "family": "amorphous insulators on GaN and silicon carbide", "design": {"channel": "4H-SiC", "host": "Be", "guest": "Ta", "share": 0.1, "nitrogen": 0}, "what": "one cell of amorphous Be₀.₉Ta₀.₁O₁.₁₅", "formula": "Be59Ta6O74", "method": "Quenched from the melt with the learned potential PET-MAD, which also gave the vibrations, and relaxed with its cell in r²SCAN (our DFT code). The gap with vibrations is from one snapshot, so its difference from the gap at rest is noisy. A gap is at Γ. It passes over one filled level for every 20 anions, and up to as many empty ones that are spread over fewer than ten atoms. The optical permittivity is from r²SCAN in VASP.", "check_against_measurements": {"summary": "Barriers for holes were compared with 18 photoemission values from three groups, mostly of simple oxides on GaN. A change of insulator within one group's values was 0.63 eV off, against 1.03 eV for predicting no change, but among the metal oxides alone it was hardly better than predicting no change. Barriers for electrons failed the same check (1.6 eV off, no better than no change), and oxynitrides, the interface's own dipole and the other properties are unchecked.", "properties": {"barrier for holes": {"bar": "missed, with an error in a change of 0.63 eV, where 0.5 was allowed and predicting no change gives 1.03", "least_change_taken_as_resolved": "0.65 eV"}}, "failed": {"barrier for electrons": "an error in a change of 1.63 eV, against a bar of 0.50 and 1.60 for predicting no change"}}, "known_limit": "Against 12 measured cases on GaN and SiC, ten of this method's conduction edges were within about 0.8 eV, as often high as low. MgO's was about 3 eV too low, and that of an oxide of Al and Ti 1.5 eV too high. So a change in the barrier for electrons between insulators was no better than predicting none.", "caveats": ["By our own rule, a cell is partly crystallised if its cations' strongest Bragg peak is over half a perfect crystal's. Glassy ones have 0.15 to 0.4 of it, and some lie between.", "The hybrid's gaps of these glasses can miss those of real films by about 2 eV either way. Silica's is 9.9 eV against a measured 8.9 (Afanas'ev and Stesmans, 2000), and MgO's barriers on GaN are 2.3 eV for holes and 0.1 for electrons, against a measured 1.2 and 2.8 (Supardan and colleagues, 2019)."], "quench_ps": 14.7, "partly_crystallised": false, "density_g_cm3": 3.421, "optical_permittivity_zz": 2.848, "gap_ev": {"r2scan": 4.887, "hse06": 6.117, "dielectric_dependent_pbe0": 7.94, "dielectric_dependent_pbe0_with_vibrations": 7.818}, "cations": {"Be": {"anions_around": 3.576, "median_bond_angstrom": 1.603}, "Ta": {"anions_around": 5.5, "median_bond_angstrom": 1.965}}, "largest_force_left_ev_angstrom": 0.039, "structure_from_learned_potential": {"lattice_angstrom": [[11.101, 0.0, 0.0], [0.0, 11.101, 0.0], [0.0, 0.0, 11.101]], "sites_fractional": [["O", 0.0211, 0.8857, 0.5224], ["Be", 0.2622, 0.6281, 0.8814], ["O", 0.2241, 0.1228, 0.5096], ["O", 0.911, 0.9242, 0.9882], ["O", 0.8236, 0.0155, 0.6098], ["Be", 0.7698, 0.376, 0.7398], ["Be", 0.619, 0.1498, 0.0643], ["Be", 0.5747, 0.2854, 0.2001], ["Be", 0.9403, 0.2016, 0.7342], ["O", 0.0287, 0.3019, 0.792], ["O", 0.3659, 0.7308, 0.8336], ["Ta", 0.3174, 0.5433, 0.1537], ["O", 0.767, 0.9178, 0.8311], ["Be", 0.4345, 0.5781, 0.5448], ["O", 0.6764, 0.463, 0.6811], ["O", 0.1658, 0.7271, 0.6713], ["O", 0.7826, 0.8949, 0.4457], ["O", 0.1025, 0.838, 0.1221], ["Be", 0.3002, 0.4615, 0.653], ["O", 0.9116, 0.3405, 0.3961], ["Be", 0.5962, 0.3581, 0.9215], ["Be", 0.0372, 0.2819, 0.41], ["Be", 0.2783, 0.0159, 0.591], ["Be", 0.8912, 0.8429, 0.8644], ["O", 0.031, 0.142, 0.4117], ["O", 0.1491, 0.7146, 0.9093], ["Be", 0.5135, 0.3408, 0.62], ["O", 0.4569, 0.4679, 0.6381], ["O", 0.5336, 0.8313, 0.1729], ["Be", 0.7288, 0.0989, 0.2787], ["Be", 0.8749, 0.4741, 0.3712], ["Be", 0.2579, 0.4291, 0.4226], ["O", 0.7717, 0.6997, 0.5789], ["O", 0.2849, 0.5406, 0.7678], ["O", 0.8784, 0.4802, 0.7396], ["Be", 0.4908, 0.7282, 0.7623], ["O", 0.8607, 0.1219, 0.8197], ["O", 0.2502, 0.5258, 0.3163], ["Be", 0.3454, 0.2595, 0.7642], ["O", 0.8254, 0.2745, 0.6386], ["O", 0.1992, 0.9636, 0.6964], ["Ta", 0.4779, 0.8903, 0.585], ["O", 0.7072, 0.7297, 0.3156], ["Be", 0.2982, 0.6812, 0.7022], ["Be", 0.8026, 0.2059, 0.0867], ["O", 0.3605, 0.3176, 0.4291], ["Be", 0.7887, 0.0314, 0.7379], ["O", 0.7027, 0.2065, 0.1889], ["O", 0.3997, 0.0306, 0.681], ["Be", 0.141, 0.2341, 0.7348], ["Be", 0.3266, 0.0298, 0.0273], ["O", 0.5667, 0.3831, 0.2959], ["O", 0.5667, 0.8081, 0.4626], ["O", 0.1538, 0.6249, 0.1397], ["O", 0.1466, 0.3472, 0.4571], ["O", 0.7139, 0.3154, 0.8583], ["Be", 0.3391, 0.2373, 0.3163], ["O", 0.748, 0.1371, 0.4129], ["Be", 0.0185, 0.9366, 0.0655], ["O", 0.5383, 0.0463, 0.103], ["Be", 0.2282, 0.6178, 0.4228], ["O", 0.9555, 0.5673, 0.314], ["Be", 0.0499, 0.8754, 0.3822], ["O", 0.323, 0.768, 0.0642], ["Be", 0.2654, 0.8507, 0.3873], ["Be", 0.5244, 0.112, 0.6862], ["Ta", 0.7649, 0.2928, 0.4846], ["Be", 0.5537, 0.5048, 0.7463], ["O", 0.522, 0.5797, 0.4264], ["O", 0.3663, 0.7849, 0.3081], ["Be", 0.7233, 0.0183, 0.5083], ["O", 0.3129, 0.5434, 0.9835], ["O", 0.944, 0.8263, 0.2948], ["O", 0.286, 0.5376, 0.5245], ["Be", 0.3418, 0.8218, 0.9346], ["Be", 0.5002, 0.3014, 0.3908], ["O", 0.1362, 0.276, 0.0348], ["O", 0.2376, 0.1598, 0.8173], ["Be", 0.9779, 0.4261, 0.818], ["Be", 0.3829, 0.8421, 0.1689], ["O", 0.7294, 0.968, 0.2319], ["Be", 0.6113, 0.9435, 0.1617], ["O", 0.2526, 0.3183, 0.6626], ["Be", 0.044, 0.1763, 0.0824], ["O", 0.8637, 0.6877, 0.8507], ["Be", 0.0658, 0.9812, 0.7145], ["Ta", 0.003, 0.686, 0.2069], ["Be", 0.1055, 0.7764, 0.7892], ["Be", 0.1605, 0.1006, 0.3613], ["Be", 0.2421, 0.2328, 0.9384], ["O", 0.9815, 0.4739, 0.9492], ["O", 0.5455, 0.8595, 0.7448], ["O", 0.5163, 0.4566, 0.8719], ["O", 0.1646, 0.7428, 0.4255], ["Be", 0.2898, 0.0218, 0.789], ["O", 0.4727, 0.5955, 0.1927], ["O", 0.3332, 0.3708, 0.1425], ["O", 0.5897, 0.2997, 0.5062], ["O", 0.7385, 0.119, 0.9939], ["O", 0.2204, 0.1929, 0.2656], ["O", 0.4742, 0.2422, 0.7049], ["Be", 0.926, 0.6049, 0.9542], ["Be", 0.1177, 0.7839, 0.5568], ["O", 0.0438, 0.1248, 0.6682], ["Be", 0.7134, 0.7702, 0.465], ["Be", 0.6356, 0.9449, 0.8018], ["Ta", 0.5325, 0.7163, 0.3071], ["Be", 0.2475, 0.2671, 0.5248], ["Be", 0.828, 0.0187, 0.9303], ["O", 0.6376, 0.0837, 0.7768], ["O", 0.4637, 0.1897, 0.2713], ["Be", 0.011, 0.3524, 0.0113], ["O", 0.4216, 0.7077, 0.6229], ["Be", 0.8874, 0.9183, 0.5383], ["O", 0.9057, 0.6608, 0.0806], ["O", 0.1625, 0.953, 0.3299], ["O", 0.083, 0.051, 0.1113], ["O", 0.329, 0.9116, 0.5014], ["O", 0.0032, 0.874, 0.779], ["O", 0.5499, 0.2834, 0.0435], ["O", 0.3247, 0.9581, 0.9135], ["O", 0.341, 0.3281, 0.8992], ["Be", 0.2394, 0.2533, 0.1393], ["O", 0.6042, 0.6438, 0.7746], ["Be", 0.4271, 0.0863, 0.1795], ["Be", 0.1809, 0.7438, 0.0473], ["Be", 0.7281, 0.1765, 0.8575], ["O", 0.9285, 0.255, 0.0768], ["Be", 0.4063, 0.294, 0.0268], ["O", 0.3306, 0.1691, 0.0503], ["Be", 0.6114, 0.4799, 0.3823], ["Ta", 0.7649, 0.6166, 0.7211], ["O", 0.7446, 0.464, 0.4248], ["O", 0.5854, 0.0233, 0.5564], ["O", 0.3249, 0.978, 0.1607], ["Be", 0.1734, 0.9606, 0.1852], ["Be", 0.3732, 0.4651, 0.8786], ["Be", 0.0825, 0.1165, 0.5361], ["Be", 0.7945, 0.8602, 0.3063]]}, "structure_after_r2scan": {"lattice_angstrom": [[10.949, -0.04, -0.061], [-0.04, 11.11, 0.1], [-0.061, 0.1, 11.178]], "sites_fractional": [["O", 0.0211, 0.8851, 0.5178], ["Be", 0.2601, 0.6288, 0.881], ["O", 0.223, 0.121, 0.5109], ["O", 0.9086, 0.9206, 0.9893], ["O", 0.8238, 0.0128, 0.6102], ["Be", 0.7719, 0.3772, 0.7388], ["Be", 0.6162, 0.1519, 0.0632], ["Be", 0.5795, 0.2866, 0.2025], ["Be", 0.9401, 0.2023, 0.7339], ["O", 0.0301, 0.3017, 0.7922], ["O", 0.3652, 0.7309, 0.833], ["Ta", 0.3169, 0.5419, 0.1528], ["O", 0.7638, 0.9166, 0.832], ["Be", 0.433, 0.5779, 0.5456], ["O", 0.6756, 0.4638, 0.6819], ["O", 0.1602, 0.7269, 0.6706], ["O", 0.783, 0.8979, 0.4434], ["O", 0.1046, 0.8375, 0.1222], ["Be", 0.2981, 0.4612, 0.6539], ["O", 0.9102, 0.3399, 0.3906], ["Be", 0.599, 0.36, 0.9208], ["Be", 0.0353, 0.2786, 0.4069], ["Be", 0.2769, 0.0141, 0.5933], ["Be", 0.8892, 0.8416, 0.8657], ["O", 0.0272, 0.1386, 0.4113], ["O", 0.1465, 0.7154, 0.9088], ["Be", 0.5172, 0.3448, 0.6244], ["O", 0.4553, 0.4689, 0.6404], ["O", 0.5331, 0.8323, 0.1731], ["Be", 0.7304, 0.1004, 0.2793], ["Be", 0.8767, 0.4757, 0.3737], ["Be", 0.2569, 0.4271, 0.4219], ["O", 0.7756, 0.7053, 0.5797], ["O", 0.2811, 0.5403, 0.7679], ["O", 0.8822, 0.4817, 0.7372], ["Be", 0.4888, 0.7279, 0.7585], ["O", 0.8607, 0.12, 0.8196], ["O", 0.2498, 0.5241, 0.3154], ["Be", 0.3459, 0.2618, 0.7666], ["O", 0.8266, 0.2747, 0.6396], ["O", 0.2, 0.9625, 0.7021], ["Ta", 0.4781, 0.8919, 0.5817], ["O", 0.708, 0.7316, 0.318], ["Be", 0.2939, 0.6801, 0.7008], ["Be", 0.8017, 0.2042, 0.0837], ["O", 0.3614, 0.3162, 0.4287], ["Be", 0.7887, 0.0297, 0.737], ["O", 0.7035, 0.2056, 0.1868], ["O", 0.4008, 0.0333, 0.6778], ["Be", 0.1418, 0.2339, 0.7351], ["Be", 0.3482, 0.0296, 0.0273], ["O", 0.574, 0.3813, 0.2994], ["O", 0.5651, 0.8062, 0.4622], ["O", 0.153, 0.6243, 0.1385], ["O", 0.145, 0.3436, 0.4561], ["O", 0.7155, 0.3151, 0.8569], ["Be", 0.3391, 0.2337, 0.3204], ["O", 0.7471, 0.1395, 0.4123], ["Be", 0.0153, 0.935, 0.0695], ["O", 0.5323, 0.0481, 0.1009], ["Be", 0.2254, 0.6147, 0.4201], ["O", 0.9573, 0.5705, 0.3172], ["Be", 0.0447, 0.8795, 0.3782], ["O", 0.3245, 0.7687, 0.0626], ["Be", 0.2631, 0.8492, 0.3873], ["Be", 0.5208, 0.1163, 0.6905], ["Ta", 0.7657, 0.2938, 0.4851], ["Be", 0.5541, 0.5072, 0.7471], ["O", 0.521, 0.5778, 0.4281], ["O", 0.3642, 0.7853, 0.3081], ["Be", 0.7242, 0.0194, 0.5057], ["O", 0.3126, 0.5437, 0.9835], ["O", 0.9417, 0.8294, 0.2895], ["O", 0.2828, 0.535, 0.5233], ["Be", 0.3469, 0.8219, 0.9334], ["Be", 0.5024, 0.3003, 0.3934], ["O", 0.1373, 0.2733, 0.0341], ["O", 0.24, 0.1586, 0.8193], ["Be", 0.983, 0.4276, 0.8161], ["Be", 0.3819, 0.8417, 0.1686], ["O", 0.7282, 0.9713, 0.2314], ["Be", 0.6098, 0.9455, 0.1599], ["O", 0.2517, 0.3173, 0.6625], ["Be", 0.0427, 0.1753, 0.0824], ["O", 0.8648, 0.6867, 0.8516], ["Be", 0.0661, 0.984, 0.7197], ["Ta", 0.0028, 0.6872, 0.206], ["Be", 0.1031, 0.7779, 0.7877], ["Be", 0.1576, 0.0981, 0.361], ["Be", 0.243, 0.2301, 0.9396], ["O", 0.9854, 0.4735, 0.9469], ["O", 0.5432, 0.8598, 0.7414], ["O", 0.5182, 0.4597, 0.8729], ["O", 0.1634, 0.7394, 0.4247], ["Be", 0.2942, 0.0223, 0.7906], ["O", 0.474, 0.5953, 0.1939], ["O", 0.3346, 0.37, 0.1427], ["O", 0.5892, 0.3017, 0.5103], ["O", 0.7353, 0.1176, 0.9923], ["O", 0.22, 0.1907, 0.2659], ["O", 0.4761, 0.2457, 0.7103], ["Be", 0.9289, 0.6034, 0.9546], ["Be", 0.115, 0.781, 0.553], ["O", 0.0437, 0.1256, 0.6681], ["Be", 0.7131, 0.7729, 0.4649], ["Be", 0.632, 0.9447, 0.8011], ["Ta", 0.5321, 0.7165, 0.308], ["Be", 0.2464, 0.2651, 0.5263], ["Be", 0.8257, 0.0161, 0.9309], ["O", 0.6365, 0.0834, 0.7737], ["O", 0.4655, 0.1874, 0.2762], ["Be", 0.0125, 0.3514, 0.009], ["O", 0.4185, 0.7062, 0.6224], ["Be", 0.8868, 0.9156, 0.5397], ["O", 0.9048, 0.6556, 0.0806], ["O", 0.1616, 0.9529, 0.3287], ["O", 0.077, 0.0501, 0.1156], ["O", 0.3241, 0.9108, 0.5025], ["O", 0.0002, 0.8757, 0.7793], ["O", 0.5519, 0.2865, 0.0434], ["O", 0.3399, 0.9598, 0.9134], ["O", 0.3403, 0.3297, 0.8998], ["Be", 0.2412, 0.2512, 0.1392], ["O", 0.605, 0.6454, 0.7709], ["Be", 0.4257, 0.0875, 0.185], ["Be", 0.181, 0.7442, 0.0457], ["Be", 0.7281, 0.1761, 0.8559], ["O", 0.9275, 0.255, 0.074], ["Be", 0.4073, 0.2967, 0.0272], ["O", 0.3337, 0.1696, 0.0514], ["Be", 0.6126, 0.4803, 0.3867], ["Ta", 0.7672, 0.6177, 0.7198], ["O", 0.7474, 0.4676, 0.4314], ["O", 0.5858, 0.0218, 0.5485], ["O", 0.3254, 0.9775, 0.1612], ["Be", 0.1748, 0.962, 0.1845], ["Be", 0.3728, 0.4671, 0.8792], ["Be", 0.08, 0.1137, 0.5363], ["Be", 0.7946, 0.8628, 0.3054]]}, "run_times": ["r²SCAN and HSE06 on the channel's crystal in our DFT code (8 atoms): 8 s on 16 vCPUs (Intel Xeon).", "melt, quench and vibrations of the glass with PET-MAD, 6 runs (139 atoms): 3,179 to 5,063 s each on 4 vCPUs (AMD EPYC).", "r²SCAN relaxation of the glass in our DFT code, 6 runs (139 atoms): 66 to 471 s each on 16 vCPUs (AMD EPYC, Intel Xeon).", "levels of the glass in our DFT code, once with HSE06 and twice with dielectric-dependent PBE0, 6 runs (139 atoms): 142 to 279 s each on 16 vCPUs (AMD EPYC, Intel Xeon).", "melt and quench of the insulator on the channel with PET-MAD, 10 runs (309 atoms): 1,184 to 1,861 s each on 16 vCPUs (AMD EPYC, Intel Xeon).", "r²SCAN relaxation of the stack in our DFT code, 10 runs (405 atoms): 203 to 634 s each on 16 vCPUs (Intel Xeon)."]}